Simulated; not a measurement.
{"formula": "Ca3Fe2Si3O12", "space_group": "Ia-3d", "property": "the elastic constants, and the bulk, shear and Young's moduli", "method": {"name": "small strains, starting from the crystal as relaxed in optB86b-vdW", "program": "VASP 6.6.1", "run_in": "optB86b-vdW", "as_run": ["VASP strained the relaxed crystal, in optB86b-vdW."], "in_general": "The cell is strained slightly along each independent direction, its atoms are relaxed, and the elastic constants are read from the stresses, in the ground state's own method and magnetic order. The moduli are Hill's means for a dense polycrystal at 0 K. They say how a perfect crystal gives at first, and nothing of when it yields or breaks. Our DFT code, VASP or ABINIT gives the forces and stresses, and our own scripts fit the constants to them. Outside our DFT code they also relax the atoms, and they correct VASP's stress for its cutoff."}, "notes": ["VASP strained the relaxed crystal, in optB86b-vdW."], "structure": {"cell": {"a": 12.093}, "sites": [["Ca", "24c", 0.125, 0, 0.25], ["Fe", "16a", 0, 0, 0], ["Si", "24d", 0.375, 0, 0.25], ["O", "96h", 0.0391, 0.0502, 0.6557]], "relaxed_in": "optB86b-vdW", "starting_structure": "a measured one from the Crystallography Open Database"}, "values": {"bulk_modulus_in_GPa": 145, "shear_modulus_in_GPa": 80, "Young's_modulus_in_GPa": 203}, "notes_on_the_results": {"notes": ["Elastic constants in GPa (atoms relaxed under strains of about 1%, averaged over magnetic domains): C₁₁ = 262, C₁₂ = 87.4, C₄₄ = 75.3.", "A polycrystal, by Hill's mean: bulk modulus 145 GPa, shear modulus 79.9 GPa, Young's modulus 203 GPa, Poisson's ratio 0.27."]}, "run_times": {"this_calculation": ["The learned potential PET-OMat, finite-difference Hessian to precondition DFT's relaxation, 5 runs (80 atoms): 15 to 29 s each on 4 vCPUs (Intel Xeon), summing to 1.8 min.", "VASP, optB86b-vdW relaxation in a fixed cell for the elastic constants, 5 runs (80 atoms, 3×3×3 k-mesh, spin-polarised, 3 steps): 44 to 90 min each on 32 vCPUs (AMD EPYC), summing to 5.4 h.", "Together these used 173 vCPU-hours."]}}